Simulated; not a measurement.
{"formula": "Mo6Co6C", "space_group": "Fd-3m", "property": "magnetocrystalline anisotropy and orbital moments", "method": {"name": "r²SCAN with spin–orbit coupling, by second variation with a local stand-in for r²SCAN's exchange–correlation kernel in the spins' response", "program": "dft", "known_error": "We haven't tested its orbital moments against measurements."}, "notes": ["Orbital moments are means over a site's atoms, within atomic spheres, in second variation, and positive where parallel to the atom's spin.", "The finest k-mesh has 125 points, with 177 empty bands and a smearing of 0.1 eV.", "An element's sites are numbered as they come in the structure.", "The remaining notes are on the crystal's structure and ground state.", "r²SCAN puts the magnetic metals Cr, Fe and Co too low in energy beside many of their compounds, so one that has been made can seem unstable, most of all where that element is among its competing phases.", "r²SCAN can give a metal moments that are too large, or that the real one lacks, and can choose the wrong order."], "values": {"anisotropy_constant_MJ_per_m3": null, "spin_magnetisation_T": 0.69, "orbital_moments_μB": {"spins along a": {"Co1": 0.065, "Co2": 0.072}}}, "structure": {"origin_choice": 2, "cell": {"a": 10.887}, "sites": [["Mo", "48f", 0.429, 0.125, 0.125], ["Co", "16c", 0, 0, 0], ["Co", "32e", 0.2051, 0.2051, 0.2051], ["C", "8b", 0.375, 0.375, 0.375]], "relaxed_in": "r²SCAN", "starting_structure": "a calculated one from the Materials Project"}, "ground_state": {"method": "r²SCAN", "program": "dft", "energy_above_hull_meV_per_atom": 33, "magnetic_order": "ferromagnetic"}, "notes_on_the_results": {"notes": ["Spin–orbit coupling is added to the collinear state by second variation. In r²SCAN the spin moments within atomic spheres are Co1 1.69, Co2 1.70 μB.", "The crystal and its order are cubic, so to second order in the coupling no direction is favoured. The fourth-order constant that is left isn't calculated. In a metal it is usually some hundredths of a MJ/m³, but can be much more where an atom has a large orbital moment."]}, "run_times": {"this_property": ["r²SCAN single point with force-theorem magnetic anisotropy (26 atoms, 5×5×5 k-mesh, spin-polarised): 70 s on 16 vCPUs (AMD EPYC)."]}}